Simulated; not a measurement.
{"formula": "V12AuSi3", "space_group": "Pmmm", "property": "Mössbauer parameters", "of": {"nucleus": "197Au"}, "method": {"name": "r²SCAN", "program": "dft", "known_error": "Those of linear gold(I) were 11 to 38% too small, and those of square-planar gold(III) up to 1.9 mm/s off, most of all where the measured one is near zero. These runs use the DFT code's usual PAW data, as the ground state did."}, "notes": ["The hyperfine field rests on the calculated magnetic order, leaves out its orbital and dipolar parts, which can be as large, and isn't given as a value. It has hardly been tested at this nucleus, and may be several times off.", "Spin–orbit coupling is left out, which can move the gradients at and beside Au. In our tests it moved some heavy elements' by next to nothing, and Bi's in Bi₂Se₃ by over half.", "The gradients are those of the magnetic state, whose order, uneven filling of the orbitals or slight distortion can give a site a gradient or an asymmetry that the structure's symmetry forbids.", "The line was fitted to shifts from −1.47 to +2.45 mm/s, so one outside that range may be further off."], "caution": "The crystal's structure or ground state is in some doubt; see the notes after the results.", "structure": {"cell": {"a": 4.746, "b": 4.718, "c": 9.448}, "sites": [["V", "2m", 0, 0.2442, 0], ["V", "2n", 0, 0.2539, 0.5], ["V", "2s", 0.5, 0, 0.1269], ["V", "2s", 0.5, 0, 0.3705], ["V", "4x", 0.2466, 0.5, 0.2586], ["Au", "1f", 0.5, 0.5, 0], ["Si", "1h", 0.5, 0.5, 0.5], ["Si", "2q", 0, 0, 0.2534]], "relaxed_in": "r²SCAN", "starting_structure": "a guess, made by putting other elements into another crystal's structure, and relaxing or resizing it with learned potentials"}, "values": {"sites": {"Au": {"isomer_shift_mm_per_s": null, "quadrupole_splitting_mm_per_s": -0.69, "Vzz_1e21_V_per_m2": -5.99, "asymmetry": 0.7, "Vzz_axis": "towards a neighbouring V", "contact_hyperfine_field_T": null}}}, "ground_state": {"method": "r²SCAN", "program": "dft", "energy_above_hull_meV_per_atom": 16, "magnetic_order": "antiferromagnetic"}, "notes_on_the_results": {"notes": ["The parameters are for atoms at rest. Velocities are for the γ ray of 77.3 keV. The splitting has the sign of eQVzz, for the ground level's tabulated quadrupole moment Q of +547 mb (Stone, IAEA, INDC(NDS)-0833, 2021).", "At Au the isomer shift comes out as +6.78 mm/s.", "At Au the calculation gives a contact hyperfine field of zero.", "By Löwdin's projections in the DFT code, Au's d orbitals hold 9.38 electrons, and dxy + dx²−y² − (dxz + dyz)/2 − dz² is 0.00, with z along the axis of Vzz. These counts move charge from anions to cations, so they compare only between sites with like neighbours, and to about 0.03 electron. A positive imbalance makes Vzz more positive, but uneven p orbitals, which aren't counted, often outweigh it.", "The isomer shift is against a source in Pt, from the density at the nucleus by a straight line that is fitted to the measured shifts of 12 sites. It misses those by nearly a fifth of their range, so the shift isn't given as a value.", "The remaining notes are on the crystal's structure and ground state.", "DFT often gives a metal weak moments that the real one lacks, so this one's may not be real.", "In its magnetic order, a distortion strains the crystal by up to 0.2% and shifts atoms by up to 0.05 Å, which is averaged out in the structure that is given."]}, "run_times": {"this_property": ["r²SCAN single point with electric field gradients (16 atoms, 900 k-points, spin-polarised): 5.3 min on 16 vCPUs (Intel Xeon).", "r²SCAN single point with electric field gradients on a coarser k-mesh as a check (16 atoms, 448 k-points, spin-polarised): 2.6 min on 16 vCPUs (Intel Xeon).", "r²SCAN single point (16 atoms, 448 k-points, spin-polarised): 5.5 min on 16 vCPUs (AMD EPYC).", "Together these used 3.6 vCPU-hours."]}}